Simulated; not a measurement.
{"formula": "K3NaMg2Cl8", "space_group": "P-3m1", "property": "effective masses", "method": {"name": "r²SCAN+rVV10 without spin–orbit coupling or phonons, as the bare bands' conductivity masses, averaged over each edge's carriers at 300 K", "program": "The DFT code and BoltzTraP2 26.3.1", "known_error": "We have no test on bands as narrow as its holes', whose masses depend strongly on the functional, and whose real carriers often hop as small polarons, while in our tests the electrons' masses of 12 semiconductors were 8% off HSE06's."}, "notes": ["A carrier's mass is the harmonic mean over directions.", "The distance to the next band is the least at one k-point, among the states within 0.1 eV of the edge.", "The remaining notes are on the crystal's structure and ground state.", "The gap of a halide in r²SCAN+rVV10 is typically 25 to 35% too narrow, by our tests."], "values": {"electron_mass_mₑ": 0.45, "electron_masses_by_direction_mₑ": {"in the ab plane": 0.46, "along c": 0.43}, "electron_density_of_states_mass_mₑ": 0.45, "effective_density_of_conduction_states_at_300_K_per_cm3": 7.5e+18, "conduction_bottom_at": "Γ", "distance_to_the_next_conduction_band_eV": 1.95, "hole_mass_mₑ": 3.9, "hole_masses_by_direction_mₑ": {"in the ab plane": 2.6, "along c": 45}, "hole_density_of_states_mass_mₑ": 5.4, "effective_density_of_valence_states_at_300_K_per_cm3": 3.2e+20, "valence_top_at": "Γ", "distance_to_the_next_valence_band_eV": 0.03}, "structure": {"cell": {"a": 7.165, "c": 8.874}, "sites": [["K", "1a", 0, 0, 0], ["K", "2d", "1/3", "2/3", 0.3965], ["Na", "1b", 0, 0, 0.5], ["Mg", "2d", "1/3", "2/3", 0.8094], ["Cl", "2d", "1/3", "2/3", 0.065], ["Cl", "6i", 0.1659, 0.8341, 0.6917]], "relaxed_in": "r²SCAN+rVV10", "starting_structure": "a calculated one from the Alexandria database"}, "ground_state": {"method": "r²SCAN+rVV10", "program": "dft", "energy_above_hull_meV_per_atom": 86, "magnetic_order": "none"}, "run_times": {"this_property": ["r²SCAN+rVV10 single point with band energies, 5 runs (14 atoms, 36 k-points): from 10 s (bands at 24 k-points) to 24 s (bands at 201 k-points) on 16 vCPUs (Intel Xeon), summing to 1.7 min.", "r²SCAN+rVV10 single point with band energies, 2 runs (14 atoms, 36 k-points): 9 s (bands at 1 k-point) and 10 s (bands at 3 k-points) on 4 vCPUs (Intel Xeon).", "BoltzTraP2, band interpolation and Boltzmann transport (14 atoms, 9 bands, 330 irreducible k-points): 8 s on 4 vCPUs (Intel Xeon).", "Together these used 28 vCPU-minutes."]}}